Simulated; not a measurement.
{"formula": "Y4Ru7Ge6", "space_group": "Im-3m", "property": "orbital make-up of the electronic states", "method": {"name": "r²SCAN, with Löwdin's projections of the states", "program": "our DFT code", "known_error": "In our tests on 61 crystals, our DFT code and VASP agreed within 0.05 eV on a centre and 1 point on a share nine times in ten, but another choice of orbitals often changes a share by 10 to 60% of itself, and typically moves a centre by 0.1 eV, or by 0.3 for an early metal's d and 0.7 for a metal's p."}, "notes": ["Our DFT code projects the states on free atoms' orbitals, made orthogonal by Löwdin's method, and our own script averages over energy, so counts and shares are approximate.", "A shell's centre is the mean energy of the middle 80% of its filled states, over all its element's atoms, and its marks are the means around their 10% and 90% points. Its count includes its share of the bonds, so a formally empty shell has one too.", "Energies are from the Fermi level, and states are counted down to −12 eV, or −17 for Y 4d, Ge 4s and Ge 4p. A shell may have gaps between its marks, so its centre is a mean and needn't be a level. Weight in a distant band can pull a mark far out, and the centre too.", "Densities of states are of both spins, and are converged to about 5%, except beside narrow peaks and in dips. Those at the Fermi level are averaged over about 0.1 eV, so beside a steep edge they take in its tail.", "The rest of the states lies in shells that aren't named, such as most elements' outer s, or in no orbital, as between the atoms. Most metals' empty p shells aren't projected on, so their neighbours' counts and shares take in part of that weight.", "The d shell of Y is wide enough to take in part of the neighbours' states, so its weight in the filled states and at the Fermi level can be too high."], "values": {"filled_shells": {"Y 4d": {"electrons_per_atom": 2.1, "centre_eV": -2.62, "lower_mark_eV": -7.2, "upper_mark_eV": -0.6}, "Ru 4d": {"electrons_per_atom": 7.4, "centre_eV": -1.96, "lower_mark_eV": -4.2, "upper_mark_eV": -0.4}, "Ge 4s": {"electrons_per_atom": 1.3, "centre_eV": -8.83, "lower_mark_eV": -10.1, "upper_mark_eV": -4.9}, "Ge 4p": {"electrons_per_atom": 2.8, "centre_eV": -2.96, "lower_mark_eV": -4.9, "upper_mark_eV": -0.7}}, "states_at_the_fermi_level_per_eV_per_atom": 0.6, "mean_states_per_eV_per_atom_in_ranges_from_the_fermi_level": {"−1.5 to 0 eV": 1.1, "−0.3 to 0 eV": 1.01, "0 to 0.3 eV": 0.4, "0 to 1.5 eV": 0.4}, "shares_at_the_fermi_level_percent": {"Ru 4d": 72, "Ge 4p": 15, "Y 4d": 8, "Ge 4s": 1, "the rest": 5}, "states_at_the_fermi_level_per_eV_per_atom_of_its_element": {"Y 4d": 0.21, "Ru 4d": 1.04, "Ge 4s": 0.018, "Ge 4p": 0.25}}, "structure": {"cell": {"a": 8.333}, "sites": [["Y", "8c", 0.25, 0.25, 0.25], ["Ru", "2a", 0, 0, 0], ["Ru", "12d", 0.25, 0, 0.5], ["Ge", "12e", 0.3181, 0, 0]], "relaxed_in": "r²SCAN", "starting_structure": "a calculated one from the Alexandria database"}, "ground_state": {"method": "r²SCAN", "program": "our DFT code", "energy_above_hull_meV_per_atom": 51, "magnetic_order": "none"}, "notes_on_the_results": {"notes": ["Within 1.5 eV of the Fermi level the density of states, per eV and atom and averaged over about 0.1 eV, is highest (1.88) at −1.45 eV. It stays above half of that from −2.28 to −1.12 eV, which reaches beyond those 1.5 eV. Within 1.5 eV of the Fermi level it is lowest (0.13) at the upper end of that range."]}, "run_times": {"this_property": ["Our DFT code, r²SCAN single point with density of states (17 atoms, 6×6×6 k-mesh, 11×11×11 k-mesh for the density of states): 37 s on 16 vCPUs (Intel Xeon)."]}}